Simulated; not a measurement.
{"formula": "YRe2", "space_group": "P6_3/mmc", "property": "electric field gradients and quadrupole couplings", "method": {"name": "r²SCAN", "program": "dft", "known_error": "In our tests on 74 crystals, 83 quadrupole couplings of various elements lay typically 10% from the measured ones, and within 25% four times in five, though small ones can be far off."}, "notes": ["The gradients are for atoms at rest. Vzz is the tensor's principal value of largest size. A coupling is the size of eQVzz/h, for the isotope's tabulated quadrupole moment Q (Stone, IAEA, INDC(NDS)-0833, 2021). A site's number counts its element's sites in the structure's order. The gradients are calculated with harder PAW data than usual, which can change the gradients at elements other than Re by about a tenth.", "Spin–orbit coupling is left out, which can move the gradients at and beside Re. In our tests it moved some heavy elements' by next to nothing, and Bi's in Bi₂Se₃ by over half."], "caution": "Some of these results are doubtful; see the notes after them.", "structure": {"cell": {"a": 5.402, "c": 8.816}, "sites": [["Y", "4f", "1/3", "2/3", 0.0619], ["Re", "2a", 0, 0, 0], ["Re", "6h", 0.8293, 0.6586, 0.25]], "relaxed_in": "r²SCAN", "starting_structure": "a calculated one from the Materials Project"}, "values": {"sites": {"Y": {"Vzz_1e21_V_per_m2": 0.6, "asymmetry": 0.0}, "Re1": {"Vzz_1e21_V_per_m2": -29.9, "asymmetry": 0.0, "Vzz_axis": "along c", "isotope": "187Re", "quadrupole_coupling_size_MHz": 1403, "highest_NQR_line_MHz": 421}, "Re2": {"Vzz_1e21_V_per_m2": -18.7, "asymmetry": 0.48, "Vzz_axis": "at right angles to c", "isotope": "187Re", "quadrupole_coupling_size_MHz": 878, "highest_NQR_line_MHz": 253}}}, "ground_state": {"method": "r²SCAN", "program": "dft", "energy_above_hull_meV_per_atom": 0, "magnetic_order": "none"}, "notes_on_the_results": {"notes": ["By Löwdin's projections, Re1's d orbitals hold 5.97 electrons, and dxy + dx²−y² − (dxz + dyz)/2 − dz² is +0.12, with z along the axis of Vzz; Re2's d orbitals hold 5.96 electrons, and dxy + dx²−y² − (dxz + dyz)/2 − dz² is +0.16, with z along the axis of Vzz. These counts move charge from anions to cations, so they compare only between sites with like neighbours, and to about 0.03 electron. A positive imbalance makes Vzz more positive, but uneven p orbitals, which aren't counted, often outweigh it.", "At Y, a coarser mesh of k-points may change the gradient by up to a quarter, or by 0.04 × 10²¹ V/m² where it is small."]}, "run_times": {"this_property": ["r²SCAN single point with electric field gradients (12 atoms, 1,152 k-points, 800 eV cutoff): 56 s on 16 vCPUs (AMD EPYC).", "r²SCAN single point with electric field gradients (12 atoms, 486 k-points, 800 eV cutoff): 78 s on 4 vCPUs (AMD EPYC).", "r²SCAN single point (12 atoms, 486 k-points): 23 s on 4 vCPUs (AMD EPYC).", "Together these used 22 vCPU-minutes."]}}